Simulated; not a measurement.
{"formula": "RbNdF4", "space_group": "Pnma", "property": "refractive index and optical absorption", "method": {"name": "r²SCAN by independent particles, moved to HSE06's gap, without excitons, local fields, phonons or spin–orbit coupling", "program": "our DFT code", "known_error": "We have no test with 4f electrons held in the core, and in our tests on 54 other crystals with direct gaps over 1.2 eV, it missed the refractive index measured below the gap by 3% on average."}, "notes": ["The 4f electrons of Nd are held in the core, so every transition from or to them is missing, and the real crystal can absorb light below these onsets.", "The onsets rest on HSE06's gap, which is too narrow in such halides, and leave out excitons, which lower a real edge and so take back part of that error. In our tests on five, that gap lay from 1.5 eV under the measured edge of absorption to 0.3 above it.", "The remaining notes are on the crystal's structure and ground state.", "Nd is calculated as trivalent, with its 4f electrons held in the core, so their moment and levels are left out. Its PAW file is pslibrary's, regenerated with an added f projector that was set by agreement with VASP.", "The gap in r²SCAN is usually too narrow, but the 4f levels that are left out, above all Pr's and Tb's, can really lie inside a wide gap, and make the real one narrower still."], "structure": {"cell": {"a": 6.357, "b": 3.759, "c": 16.095}, "sites": [["Rb", "4c", 0.2239, 0.25, 0.2014], ["Nd", "4c", 0.2519, 0.25, 0.9432], ["F", "4c", 0.0003, 0.25, 0.0553], ["F", "4c", 0.098, 0.25, 0.8141], ["F", "4c", 0.1087, 0.25, 0.3718], ["F", "4c", 0.1335, 0.25, 0.5366]], "relaxed_in": "r²SCAN", "starting_structure": "a calculated one from the Materials Project"}, "values": {"refractive_index_at_long_wavelengths": 1.53, "electronic_permittivity": 2.34, "refractive_index_at_589_nm": 1.54, "refractive_index_at_589_nm_by_polarisation": {"along a": 1.53, "along b": 1.54, "along c": 1.54}, "birefringence_at_long_wavelengths": 0.008, "birefringence_at_589_nm": 0.009, "abbe_number": 94, "onset_of_direct_absorption_at_1_per_μm_eV": 9.29, "onset_above_band_gap_eV": 0.15, "onset_of_direct_absorption_at_10_per_μm_eV": 9.96, "direct_absorption_at_589_nm_per_μm": 0, "efficiency_of_an_ideal_solar_cell_0.5_μm_thick_by_direct_absorption_percent": 0.0}, "ground_state": {"method": "r²SCAN", "program": "our DFT code", "energy_above_hull_meV_per_atom": 0, "magnetic_order_without_4f_moments": "none"}, "notes_on_the_results": {"notes": ["Every transition is moved up by 1.32 eV, which makes the least direct gap 9.25 eV, as in HSE06. The band gap in HSE06 is 9.14 eV, and without phonons nothing is absorbed between the two.", "The transition across r²SCAN's least direct gap, at Γ, is allowed: its Kane energy 2|p|²/m is 2.27 eV, as a mean over polarisations (3.2 along a, 3.6 along b and 0.00 along c). That is summed over the 2 transitions within about 0.03 eV of the lowest. Another strong transition lies only 0.09 eV higher, and isn't counted.", "Some polarisation reaches 1 per μm at 9.26 eV, and at 9.35 eV all of them do, a spread of 0.09 eV. By axis, it is first reached at 9.28 eV along a, 9.26 eV along b and 9.35 eV along c.", "Up to 16 eV, the mean ε₂, smoothed by 0.1 eV, has a peak of 4.7 at 12.1 eV."]}, "run_times": {"this_property": ["Our DFT code, HSE06 single point with band energies (24 atoms, 18 k-points, bands at 8 k-points): 4.4 min on 16 vCPUs (Intel Xeon).", "Our DFT code, r²SCAN single point with independent-particle optics, 2 runs (24 atoms, 48 k-points): 64 s (1 k-point for the optics, 83 empty bands) and 16 min (117 empty bands, k·p interpolation between the k-points) on 4 vCPUs (Intel Xeon).", "Together these used 2.3 vCPU-hours."]}}